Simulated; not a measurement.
{"formula": "IrSi3P3", "space_group": "P1", "property": "spin–orbit splittings at the band edges", "method": {"name": "r²SCAN with spin–orbit coupling", "program": "dft", "known_error": "In our tests on 11 semiconductors with no atom heavier than tellurium, r²SCAN's split-off energies were typically 5% under the measured ones (in Carrier and Wei, arXiv:cond-mat/0403409), while its gaps are usually too narrow, and its spin splittings have had only one test against measurement (Sakano et al., arXiv:1205.3005)."}, "notes": ["The bands, and so the gap, were made self-consistent with spin–orbit coupling, with no atom moved.", "Coordinates of k are in the reciprocal axes of the conventional cell.", "The remaining notes are on the crystal's structure and ground state.", "The gap in r²SCAN is typically 20 to 30% too narrow, by our tests."], "caution": "The crystal's structure or ground state is in some doubt; see the notes after the results.", "values": {"r²SCAN_gap_without_the_coupling_eV": 1.13, "r²SCAN_gap_with_the_coupling_eV": 1.1, "valence_top_at": "near k = (0.19, 0.4, −0.58)", "conduction_bottom_at": "near k = (0.09, 0.02, 0.41)", "valence_spin_splitting_meV": 47, "conduction_spin_splitting_meV": 30}, "measured": ["Measured on IrSi3P3 (Cm): smallest direct gap 1.8 eV (powder, diffuse reflectance)."], "structure": {"cell": {"a": 4.905, "b": 4.927, "c": 5.492, "alpha": 108.78, "beta": 108.03, "gamma": 95.23}, "sites": [["Ir", "1a", 0, 0, 0], ["Si", "1a", 0.2907, 0.8433, 0.3413], ["Si", "1a", 0.4159, 0.4029, 0.1381], ["Si", "1a", 0.5965, 0.5925, 0.8656], ["P", "1a", 0.1614, 0.7093, 0.6549], ["P", "1a", 0.7085, 0.1627, 0.6491], ["P", "1a", 0.8488, 0.2945, 0.3502]], "relaxed_in": "r²SCAN", "starting_structure": "a calculated one from the Materials Project"}, "ground_state": {"method": "r²SCAN", "program": "dft", "energy_above_hull_meV_per_atom": 114, "magnetic_order": "none"}, "notes_on_the_results": {"notes": ["Without the coupling, neither edge is a threefold level that lies clear of the other bands, so no split-off energy is given.", "Spins at the valence edge: the band's two branches lie 47 meV apart, with their spins roughly along [1 1 3]. The edge is a valley away from the k-points at which time reversal makes them meet, so it has no linear coefficient. Of such points the band comes nearest to the edge at the zone-boundary point k = (0, 0.5, −0.5), 44 meV lower, near which its branches part by 2αk, with α of 0.19 eV Å roughly along [1 2 1], 0.09 roughly along [2 −1 3], and next to nothing at right angles to both.", "Spins at the conduction edge: the band's two branches lie 30 meV apart. The edge lies 0.141 Å⁻¹ from the zone-boundary point k = (0, 0, 0.5), where time reversal makes them meet, and 128 meV lower than the band there. That is more than the splitting, so the edge has been moved by something else, and no linear coefficient describes it. Close to that point the band's branches part by 2αk, with α of 0.36 eV Å roughly along [2 −2 −3], 0.22 roughly along [3 −1 3], and 0.08 at right angles to both, which doesn't count as the edge's.", "The remaining notes are on the crystal's structure and ground state.", "The crystal lies 114 meV per atom above another structure of this formula, one from our own calculations in space group Cm."]}, "run_times": {"this_property": ["r²SCAN+SOC single point with band energies (7 atoms, 96 k-points, with a search for the band edges over many further k-points): 26 s on 16 vCPUs (Intel Xeon)."]}}